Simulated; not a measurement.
{"formula": "ErSF", "space_group": "P4/nmm", "property": "large polarons", "method": {"name": "r²SCAN, by Fröhlich's model and Feynman's solution of it, from the band masses, the Born charges and the vibrations at Γ", "program": "our DFT code", "known_error": "In our tests on six simple semiconductors and halides, the electrons' coupling lay within 20% of the value that follows from measurements in five (listed by Devreese, arXiv:cond-mat/0004497) and was half of it in CuCl (whose measured phonon we took from memory), and holes, edges of d or f bands and compounds of Pb, Bi or Po weren't tested; none of those tests used our PAW files with 4f in the core."}, "notes": ["With 4f held in the core, the band edges are those of the other electrons, and the real crystal may have a 4f level between them.", "Masses are in electron masses, at the polar phonons' energy from each band edge, and α is the Fröhlich coupling. The model leaves out short-range forces, which can trap a carrier whatever its α.", "The remaining notes are on the crystal's structure and ground state.", "Er is calculated as trivalent, with its 4f electrons held in the core, so their moment and levels are left out. Its PAW file is pslibrary's, regenerated with an added f projector that was set by agreement with VASP.", "The gap in r²SCAN is typically 20 to 30% too narrow, by our tests."], "caution": "The crystal's structure or ground state is in some doubt; see the notes after the results.", "values": {"electron_frohlich_coupling": 1.41, "electron_polaron_binding_meV": 63, "electron_polaron_mass_m_e": 0.5, "hole_frohlich_coupling": 1.97, "hole_polaron_binding_meV": 88, "hole_polaron_mass_m_e": 1.1, "mean_longitudinal_polar_phonon_meV": 43}, "structure": {"origin_choice": 2, "cell": {"a": 3.722, "c": 6.759}, "sites": [["Er", "2c", 0.25, 0.25, 0.2258], ["S", "2c", 0.25, 0.25, 0.645], ["F", "2a", 0.75, 0.25, 0]], "relaxed_in": "r²SCAN", "starting_structure": "a measured one from the Crystallography Open Database"}, "ground_state": {"method": "r²SCAN", "program": "our DFT code", "energy_above_hull_meV_per_atom": 0, "magnetic_order_without_4f_moments": "none"}, "notes_on_the_results": {"notes": ["ε∞ is 5.35 and ε₀ is 15.5, and 1/ε∞ − 1/ε₀, as a mean over directions, is 0.123. The longitudinal polar modes that screen most lie between 39 and 52 meV.", "Electrons, at Γ: the conductivity mass is 0.38, and α uses ⟨√m⟩² = 0.40. Summed over the polar modes, α is 1.41, and with a mean phonon of 43 meV the length √(ħ/2mω) is 14.7 Å. The polaron is bound by 62.5 meV, and its mass is 0.50. By direction and band, the masses run from about 0.29 to 0.90 or more, so one mass stands for them only roughly.", "Holes, at Γ: the conductivity mass is 0.68, and α uses ⟨√m⟩² = 0.77, over 2 bands. Summed over the polar modes, α is 1.97, and with a mean phonon of 44 meV the length √(ħ/2mω) is 10.7 Å. The polaron is bound by 88.1 meV, and its mass is 1.1. With the band's anisotropy, the coupling is taken to add to the polaron's mass as α = 2.47 would in a round band. The bands' mixing, which is left out, would make the polaron heavier. By direction and band, the masses run from about 0.23 to 4.2 or more, so one mass stands for them only roughly.", "The remaining notes are on the crystal's structure and ground state.", "Learned potentials relaxed some other structures of this formula and put them higher, and DFT didn't calculate them, so one may still be lower."]}, "run_times": {"this_property": ["Our DFT code, r²SCAN DFPT Γ-point phonons, permittivity and Born charges with their ground state (6 atoms, 150 k-points, 600-point k-mesh for the field's response in a reduced basis, 1,568-point k-mesh for the sum of the electric susceptibility): 1.9 min on 4 vCPUs (AMD EPYC).", "Our DFT code, r²SCAN single point with band energies (6 atoms, 100 k-points, bands at 49 k-points): 7 s on 4 vCPUs (AMD EPYC).", "Together these used 8.1 vCPU-minutes."]}}